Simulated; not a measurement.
{"formula": "C13H12S2", "space_group": "P2_12_12", "property": "relaxed structure and formation energy", "method": {"name": "r²SCAN+rVV10", "program": "dft", "known_error": "On molecular and organic crystals with hydrogen in our tests, none with a Hubbard U, it put 14 formation energies 0.1 eV per atom below their measured enthalpies, and made volumes 5% too small, on average. Its competing phases and elements may have used any of our builds. Put on one zero, their energies agreed within 0.13 meV per atom in nine of ten, but about one magnetic run in fifty ended in another state."}, "notes": ["The hull is built from a list of measured and predicted phases of these elements, in the same method. Most of those were relaxed by a learned potential and then loosely by DFT, which in a few left the potential's cell as it was.", "The formation energy leaves out zero-point energy, which matters with so much hydrogen.", "The cohesive energy is relative to free atoms, and not to free molecules.", "An organic compound can lie far above the hull and still keep, since its bonds change only over high barriers.", "The groups are judged by their atoms' distances, and leave out bonds to metals.", "A label such as C1 counts that element's sites, in the structure's order.", "The formation energy is relative to graphite, H₂ molecules and orthorhombic S₈.", "Our list of phases has no other structure of this formula, so none was compared.", "In a crystal of molecules, the gap in r²SCAN+rVV10 was typically 35 to 45% narrower than by G₀W₀ in our tests."], "values": {"formation_energy_eV_per_atom": 0.007, "energy_above_hull_meV_per_atom": 150, "cohesive_energy_eV_per_atom": 4.97, "band_gap_eV": 3.55, "gap_is_direct": false, "least_direct_gap_eV": 3.58, "density_g_per_cm3": 1.45, "volume_Å3_per_atom": 9.87, "magnetic_order": "none", "covalent_groups_of_non_metals_per_formula_unit": {"C13H12S2": 1}, "dimensions_of_bonding": 0, "is_polar": false, "nearest_neighbours_Å": {"C–H": 1.08, "C–C": 1.39, "C–S": 1.76}, "neighbours": {"C1": "2 H at 1.09 Å (107° apart) and 2 S at 1.80 Å (S–C–S 117°)", "C2, C3, C4, C6 and C7": "1 H at 1.08 to 1.09 Å and 2 C at 1.39 to 1.40 Å (C–C–C 119 to 121°)", "C5": "2 C at 1.39 and 1.40 Å (119° apart) and 1 S at 1.76 Å", "H1, H2, H3, H4, H5 and H6": "1 C at 1.08 to 1.09 Å", "S": "2 C at 1.76 and 1.80 Å (104° apart)"}, "lowest_mixture_of_other_formulas": [{"formula": "CH4", "space_group": "I-43m", "share_of_atoms": 0.556, "formation_energy_eV_per_atom": -0.258, "structure_is_from": "the Materials Project"}, {"formula": "C", "share_of_atoms": 0.37}, {"formula": "S", "share_of_atoms": 0.074}], "energy_above_that_mixture_meV_per_atom": 150}, "structure": {"cell": {"a": 10.127, "b": 12.029, "c": 4.377}, "sites": [["C", "2a", 0, 0, 0.2335], ["C", "4c", 0.0086, 0.3356, 0.805], ["C", "4c", 0.0161, 0.2301, 0.9348], ["C", "4c", 0.1043, 0.3719, 0.601], ["C", "4c", 0.1213, 0.1602, 0.8614], ["C", "4c", 0.2092, 0.302, 0.5273], ["C", "4c", 0.218, 0.1971, 0.6561], ["H", "4c", 0.0228, 0.9299, 0.3826], ["H", "4c", 0.0595, 0.7952, 0.095], ["H", "4c", 0.0734, 0.6107, 0.8665], ["H", "4c", 0.0983, 0.4536, 0.4977], ["H", "4c", 0.2003, 0.643, 0.4033], ["H", "4c", 0.2164, 0.8291, 0.6346], ["S", "4c", 0.1481, 0.0271, 0.0169]], "relaxed_in": "r²SCAN+rVV10", "before_relaxation": {"source": "a measured one from the Crystallography Open Database", "space_group": "P2_12_12", "cell": {"a": 10.074, "b": 12.2, "c": 4.63}, "sites": [["C", "2a", 0, 0, 0.2081], ["C", "4c", 0.0131, 0.333, 0.8086], ["C", "4c", 0.0199, 0.2295, 0.9313], ["C", "4c", 0.1061, 0.3665, 0.6086], ["C", "4c", 0.1215, 0.1587, 0.855], ["C", "4c", 0.2071, 0.2955, 0.5301], ["C", "4c", 0.2147, 0.1924, 0.6523], ["H", "4c", 0.0168, 0.9368, 0.3334], ["H", "4c", 0.0445, 0.7927, 0.0662], ["H", "4c", 0.0557, 0.6191, 0.8624], ["H", "4c", 0.101, 0.4369, 0.5264], ["H", "4c", 0.2164, 0.6447, 0.4021], ["H", "4c", 0.2294, 0.8175, 0.6068], ["S", "4c", 0.1481, 0.0269, 0.0025]]}}, "measured": ["Measured at 220 K: a = 10.074 Å, b = 12.200 Å and c = 4.630 Å (Awaleh et al., Crystal Growth & Design, 2005; COD 4505215). The relaxed volume is 6.3% smaller. In the measured cell, the relaxed fractional coordinates put every atom but H within 0.12 Å of its measured place, and every H within 0.25 Å. A measured place of H is often rough, above all where it was found with X-rays, which hardly see H and put it too near the atom that it is bonded to."], "notes_on_the_results": {"notes": ["DFT reaches this structure both by itself and after a learned potential has taken the relaxation's first steps. No distortion of lower symmetry was looked for, except any that an order of spins or orbitals brings, so the crystal may be unstable against one.", "Its volume ends 6% smaller than in the measured structure from which it began. The calculation leaves out thermal and zero-point expansion.", "The strongest bonds, judged by their lengths, form separate C₁₃H₁₂S₂ groups, and the shortest contact between those is H–H at 2.28 Å. Between atoms other than H it is C–C at 3.36 Å.", "No moments survive from a start with parallel spins.", "The band gap is indirect, from the zone-boundary point k = (0, 0, 0.5) to a point near k = (0, 0, 0.21). The least direct gap lies at a point near k = (0, 0, 0.28). Here k is in the reciprocal axes of the conventional cell."]}, "run_times": {"relaxation_and_ground_state": ["The learned potential PET-MAD, first guess at the structure, which DFT may not use (54 atoms): 22 s on 4 vCPUs (Intel Xeon).", "r²SCAN+rVV10 single point, 2 runs (54 atoms, 16 k-points, spin-polarised): 14 to 19 s each on 16 vCPUs (AMD EPYC).", "r²SCAN+rVV10 relaxation, 5 runs (54 atoms): from 15 s (12 k-points, 9 steps) to 37 s (16 k-points, 13 steps) on 16 vCPUs (AMD EPYC), summing to 1.7 min.", "r²SCAN+rVV10 single point with band energies, 2 runs (54 atoms, 20 k-points): 17 s (bands at 13 k-points) and 23 s (bands at 48 k-points) on 16 vCPUs (AMD EPYC).", "Together these used 48 vCPU-minutes."]}}